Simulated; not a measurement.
{"formula": "Ge3Si", "space_group": "P-4m2", "property": "surface energy and band edges", "of": {"face": "(1 0 1)", "terminations": ["GeSi, with 2 Ge at 0.81 Å beneath it as cut", "2 Ge, with GeSi at 0.81 Å beneath it as cut"]}, "method": {"name": "r²SCAN on a slab, with HSE06 for the band edges that are marked so", "program": "dft", "known_error": "In our tests on ten faces, ionisation energies were on average 0.4 eV off in HSE06 and 0.8 in r²SCAN, and up to 1.1 and 1.7 too low (MgO), and seven faces' affinities 0.3 and 0.4 eV off on average, and up to 0.9 and 1.2; the surface energy is untested."}, "notes": ["The band edges given are the crystal's own.", "Broken Ge–Ge and Ge–Si bonds may be left dangling, and a face that rebonds can have a far lower energy and other band edges.", "The surface stress is rough: in our test on one face of a metal, it went from 0.8 to 1.9 N/m with the mesh and the thickness.", "The cut breaks 3.7 Ge–Ge (2.45 Å) and 3.7 Ge–Si (2.41 Å) bonds per nm², for the two new faces together.", "The slab's two sides differ, so its energy and stress are their means, and any pair of numbers is in the order of the terminations.", "The slab is bare and stoichiometric. A learned potential (PET-OMat) chose its cut and starting positions, from which r²SCAN relaxed it, with its middle held. A reconstruction may have been missed."], "caution": "Some of these results are doubtful; see the notes after them.", "values": {"mean_surface_energy_J_per_m2": 1.29, "ionisation_energy_eV": [4.98, 4.93], "electron_affinity_eV": [4.42, 4.37], "ionisation_energy_hse06_eV": [5.07, 5.03], "electron_affinity_hse06_eV": [4.15, 4.12], "work_function_eV": [4.99, 4.94], "mean_tensile_surface_stress_averaged_over_directions_N_per_m": 0.6, "outer_atoms_move_out_from_slab_middle_A": [{"Ge": 0.44, "Si": -0.59}, {"Ge": {"least": -0.57, "greatest": 0.43}}]}, "structure": {"cell": {"a": 3.967, "c": 5.604}, "sites": [["Ge", "1a", 0, 0, 0], ["Ge", "2g", 0, 0.5, 0.2557], ["Si", "1c", 0.5, 0.5, 0.5]], "relaxed_in": "r²SCAN", "starting_structure": "an ordered model of a disordered alloy, made by putting other elements into a structure from the Materials Project or the Crystallography Open Database and relaxing it with the learned potential PET-OMat", "slab": {"atoms": 28, "thickness_A": 22.7, "surface_cell": {"a": 3.97, "b": 6.87, "gamma": 90.0}}}, "ground_state": {"method": "r²SCAN", "program": "dft", "energy_above_hull_meV_per_atom": 8, "magnetic_order": "none"}, "notes_on_the_results": {"notes": ["The slab has no gap, because its faces have states of their own or charge passes between them. Moments or a larger reconstruction could open a gap and lower the energy.", "HSE06 was run on a mesh that is coarse for a slab with no gap, so its band edges are less sure.", "Another cut of this face gives 1.32 J/m², as the mean of its two sides.", "The remaining notes are on the crystal's structure and ground state.", "At its size, the gap in r²SCAN is typically 20 to 40% too narrow, by our tests, and can be under half the real one."]}, "run_times": {"this_property": ["The learned potential PET-OMat, first guess at the structure, which DFT may not use (4 atoms): 7 s on 4 vCPUs (Intel Xeon).", "The learned potential PET-OMat, screening and relaxations of candidate slabs, 3 runs (at most 128 atoms): from 49 s (1 face) to 2.4 min (12 faces) on 16 vCPUs, summing to 4.1 min.", "r²SCAN single point, 18 runs: from 8 s (8 atoms, 1,176 k-points) to 2.2 min (56 atoms, 56 k-points, cell with vacuum) on 16 vCPUs (AMD EPYC), summing to 15 min.", "r²SCAN single point, 10 runs: from 9 s (4 atoms, 360 k-points) to 40 s (8 atoms, 1,176 k-points) on 4 vCPUs, summing to 3.5 min.", "r²SCAN relaxation in a fixed cell, 12 runs (cell with vacuum): from 14 s (16 atoms, 24 k-points, 5 steps) to 2.1 min (56 atoms, 30 k-points, 7 steps) on 16 vCPUs (AMD EPYC), summing to 9.5 min.", "r²SCAN single point with band energies (32 atoms, 98 k-points, bands at 26 k-points, cell with vacuum): 83 s on 16 vCPUs (AMD EPYC).", "r²SCAN single point with band energies, 2 runs (4 atoms, bands at 1 k-point): 4 s (216 k-points) and 5 s (245 k-points) on 4 vCPUs (AMD EPYC).", "HSE06 single point with band energies (4 atoms, 245 k-points, bands at 4 k-points): 15 s on 16 vCPUs (AMD EPYC).", "HSE06 single point, 4 runs (cell with vacuum): from 2.8 min (16 atoms, 24 k-points) to 55 min (40 atoms, 12 k-points) on 16 vCPUs (AMD EPYC), summing to 71 min.", "Together these used 27 vCPU-hours.", "These runs were for 4 cuts of its faces together."]}}